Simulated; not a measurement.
{"formula": "K2Ti8O17", "space_group": "C2/m", "property": "effective masses", "method": {"name": "r²SCAN without spin–orbit coupling or phonons, as the bare bands' conductivity masses, averaged over each edge's carriers at 300 K", "program": "The DFT code and BoltzTraP2 26.3.1"}, "notes": ["A carrier's mass is the harmonic mean over directions.", "The distance to the next band is the least at one k-point, among the states within 0.1 eV of the edge.", "Values are capped at 50 mₑ. A heavier mass is only rough, and the interpolation's noise can make it far too light.", "Coordinates of k are in the reciprocal axes of the conventional cell.", "The remaining notes are on the crystal's structure and ground state.", "In a wide-gap oxide of Ti, V, Nb, Ta, Mo or W, the gap in r²SCAN is typically 0 to 15% below the measured edge of absorption, by our tests."], "caution": "Some of these results are doubtful; see the notes after them.", "values": {"electron_mass_mₑ": 9.5, "electron_masses_by_direction_mₑ": {"along a": 6.3, "along b": 7.3, "normal to the ab plane": "over 50"}, "electron_density_of_states_mass_mₑ": 15, "effective_density_of_conduction_states_at_300_K_per_cm3": 1.4e+21, "conduction_bottom_at": "Γ", "distance_to_the_next_conduction_band_eV": 0.02, "hole_mass_mₑ": 6.8, "hole_masses_by_direction_mₑ": {"along b": 3.9, "along c": 6.1, "normal to the bc plane": "over 50"}, "hole_density_of_states_mass_mₑ": 7.6, "effective_density_of_valence_states_at_300_K_per_cm3": 5.2e+20, "valence_top_at": "zone-boundary point k = (0.5, 0.5, 0)", "distance_to_the_next_valence_band_eV": 0.0}, "structure": {"cell": {"a": 15.752, "b": 3.768, "c": 12.03, "beta": 96.04}, "sites": [["K", "4i", 0.446, 0, 0.1959], ["Ti", "4i", 0.1104, 0, 0.0699], ["Ti", "4i", 0.1522, 0, 0.3272], ["Ti", "4i", 0.1941, 0, 0.5757], ["Ti", "4i", 0.241, 0, 0.8314], ["O", "2a", 0, 0, 0], ["O", "4i", 0.0666, 0, 0.2168], ["O", "4i", 0.108, 0, 0.461], ["O", "4i", 0.1513, 0, 0.7092], ["O", "4i", 0.1693, 0, 0.9344], ["O", "4i", 0.229, 0, 0.1813], ["O", "4i", 0.2722, 0, 0.4325], ["O", "4i", 0.313, 0, 0.6782], ["O", "4i", 0.3615, 0, 0.9161]], "relaxed_in": "r²SCAN", "starting_structure": "a calculated one from the Materials Project"}, "ground_state": {"method": "r²SCAN", "program": "dft", "energy_above_hull_meV_per_atom": 14, "magnetic_order": "none"}, "notes_on_the_results": {"notes": ["Electrons, whose edge lies at Γ: 6.28 mₑ along a, 7.27 along b and 52 normal to the ab plane, with a harmonic mean of 9.50. Their density-of-states mass, with all bands and valleys, is 14.8 mₑ. At the edge's own wavevector, the next band lies 0.09 eV higher. Among the states within 0.1 eV of the edge, that vertical distance falls to about 0.02 eV.", "Holes, whose edge lies at the zone-boundary point k = (0.5, 0.5, 0): 3.87 mₑ along b, 6.10 along c and 55 normal to the bc plane, with a harmonic mean of 6.81. Their density-of-states mass, with all bands and valleys, is 7.56 mₑ. At the edge's own wavevector, the next band lies 0.05 eV lower. Among the states within 0.1 eV of the edge, that vertical distance falls to zero.", "HSE06 puts the conduction bottom near k = (1, 0.3, 0), so the electrons' masses may differ from these."], "on_the_method": {"known_error": "We have no test on bands as narrow as its electrons' and holes', whose masses depend strongly on the functional, and whose real carriers often hop as small polarons."}}, "run_times": {"this_property": ["r²SCAN single point with band energies, 5 runs (27 atoms, 36 k-points): from 15 s (bands at 56 k-points) to 51 s (bands at 320 k-points) on 16 vCPUs, summing to 2.8 min.", "BoltzTraP2, band interpolation and Boltzmann transport (27 atoms, 12 bands, 570 irreducible k-points): 6 s on 4 vCPUs (AMD EPYC).", "Together these used 45 vCPU-minutes."]}}